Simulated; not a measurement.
{"material": "amorphous Zr₅₀Ta₁₉Ti₁₇Al₁₄ oxide", "nominal_atomic_percent": {"Al": 4.63, "O": 66.94, "Ta": 6.28, "Ti": 5.62, "Zr": 16.53}, "how_its_cells_were_made": "The learned potential PET-MAD-S 1.6 cooled 6 melts of about 99 atoms (starting temperature 3200 to 4300 K) at 71 to 96 K/ps, with its pressure corrected to DFT's, to 45% of their starting temperature, and then to 300 K in a few ps. VASP, in r²SCAN+rVV10 without spin, then relaxed each glass's atoms and volume at 0 K. Springs kept the hot anions from pairing. So fast a quench leaves more disorder than a real glass has, and the composition may really crystallise or unmix.", "cells": 6, "density": {"method": "The volume that VASP's r²SCAN+rVV10 gave after the learned potential's quench.", "known_error": "It was 4% from the measured density (root mean square) in 45 oxide glasses and dense films.", "g_per_cm3": 5.57}, "thermal_conductivity": {"method": "Calculated by the harmonic theory of Allen and Feldman, in r²SCAN+rVV10 without spin, by our plane-wave PAW DFT code. That relaxed each cell's atoms again at its volume, to 0.003 eV/Å, and found its force constants by perturbation theory, at 500 eV and Γ. They were interpolated to 4×4×4 wavevectors, with the long-ranged forces of the Born charges. A mode's diffusivity sums its couplings to the others by the heat flux, and we gave that sum's delta function a Gaussian's standard deviation of 1.2 meV, which is four spacings of the lower half of the modes. The modes have Bose–Einstein statistics, and the structure is frozen at every temperature. Anharmonicity, the long free paths of sound waves, any electrons' heat and a film's interfaces are left out.", "known_error": "It usually reads low, and it failed its check on films. For about 55 bulk oxide glasses at room temperature, it gave a median 0.8 of the measured value, and 0.65 to 1.1 for eight in ten. About a quarter of those were measured as diffusivities, which we multiplied by our own heat capacities. For 19 oxide and nitride films the median was 0.8 too, but that range was 0.5 to 1.6, and it predicted the changes between one laboratory's films no better than assuming none. In–Zn and In–Ga–Zn oxides read 0.45 to 0.75, and no oxide of Hf or Zr could be checked. Other temperatures are nearly unchecked, and the cold values can be much lower still, as Si₃N₄'s was at 100 K.", "numerical_tests": "In tests on three to fourteen oxide cells each, other k-points, a higher cutoff or HSE06 moved the value at 300 K by under 2%. Twice the atoms moved Al₂O₃'s by 2%, and SiO₂'s by −1 ± 8%. VASP's force constants, with our own sum, agreed within 3% in two cells.", "at_300_k_w_per_m_k": 0.953, "its_standard_error_over_the_cells": 0.02, "by_cell_at_300_k_w_per_m_k": {"1": 0.926, "2": 0.945, "3": 0.919, "4": 0.93, "5": 1.01, "6": 0.99}, "thermal_diffusivity_at_300_k_mm2_per_s": 0.383, "by_temperature_w_per_m_k": {"100 K": 0.435, "150 K": 0.629, "200 K": 0.773, "250 K": 0.878, "300 K": 0.953, "400 K": 1.05, "500 K": 1.1, "600 K": 1.14}}, "minimum_thermal_conductivity": {"method": "Cahill and Pohl's formula, for comparison, with the speeds of sound from Voigt's averages of VASP's r²SCAN+rVV10 elastic constants. For those a learned potential proposed how the ions follow a strain.", "known_error": "For about 75 oxides and nitrides, the value at 300 K was a median 1.0 times the measured one, and 0.7 to 1.6 for eight in ten. Such cells' Young's moduli average about a fifth under the measured ones, so the speeds are probably a tenth low.", "longitudinal_and_transverse_speeds_km_per_s": [5.65, 2.97], "at_300_k_w_per_m_k": 1.1, "at_high_temperature_w_per_m_k": 1.2}, "thermodynamics": {"method": "Our harmonic sums over the same r²SCAN+rVV10 modes of our DFT code, at constant volume.", "known_error": "They weren't checked against measurements. They leave out anharmonicity, expansion, the glass transition and the configurational entropy.", "heat_capacity_j_per_g_k": {"100 K": 0.168, "150 K": 0.266, "200 K": 0.344, "250 K": 0.402, "300 K": 0.446, "400 K": 0.502, "500 K": 0.535, "600 K": 0.555}, "vibrational_entropy_at_300_k_j_per_k_and_mole_of_atoms": 18.1, "zero_point_energy_mev_per_atom": 73.0}, "vibrations": {"method": "Our sums over the same harmonic r²SCAN+rVV10 modes and Allen–Feldman diffusivities of our DFT code, with the cells pooled. A participation ratio is 1 where all atoms share a mode's energy equally.", "known_error": "They weren't checked against measurements. In four cells of various glasses, VASP's wavenumbers agreed within about 5 cm⁻¹ (root mean square). So small a cell describes the lowest band poorly, and overstates a localised mode's participation ratio.", "columns": ["per cent of the modes", "their mean diffusivity in mm²/s", "per cent of the conductivity at 300 K", "their mean participation ratio at Γ", "per cent of the infrared intensity at Γ, by the Born charges of every cell"], "by_wavenumber_per_cm": {"0 to 100": [6.7, 0.666, 15.7, 0.22, 0.8], "100 to 200": [16.0, 0.445, 24.3, 0.34, 5.1], "200 to 300": [17.4, 0.38, 20.8, 0.44, 15.2], "300 to 400": [15.4, 0.334, 14.6, 0.43, 21.4], "400 to 500": [14.2, 0.307, 10.7, 0.37, 19.3], "500 to 600": [11.1, 0.278, 6.4, 0.3, 16.8], "600 to 700": [7.8, 0.295, 3.9, 0.28, 10.4], "700 to 800": [6.0, 0.313, 2.5, 0.25, 6.3], "800 to 900": [4.2, 0.233, 1.0, 0.14, 3.5], "900 to 1000": [1.0, 0.09, 0.1, 0.05, 0.9], "1000 to 1100": [0.1, 0.019, 0.0, 0.02, 0.2]}}, "dielectric_response": {"method": "Perturbation theory in r²SCAN+rVV10 by our DFT code, on a shifted 2×2×2 mesh, with the ions' part from the harmonic modes at Γ. One soft mode can dominate that part in a cell, so these are medians over every cell.", "known_error": "These weren't themselves checked against measurements. In 356 oxide cells both constants were a median 2% above those of a method in VASP, whose static constant erred by about 25% against measured oxides. That one was 1.6 to 1.8 times too high for five of nine films with much La or Zr, and only 0.4 to 0.6 of the four highest measured constants, those of Nb₂O₅, SrTa₂O₆, LaLuO₃ and a bismuth borate.", "electronic_dielectric_constant": 4.52, "static_dielectric_constant": 21.7, "mean_born_charges_e": {"Al": 3.2, "O": -2.49, "Ta": 6.19, "Ti": 4.73, "Zr": 5.22}}, "run_times": ["r²SCAN+rVV10 relaxation, perturbation theory with a field and Allen–Feldman sums in our DFT code, 6 runs (97 to 103 atoms): 374 to 572 s each on 16 vCPUs (AMD EPYC)."]}